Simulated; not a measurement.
{"formula": "SnI3Cl", "space_group": "P2_1", "property": "Mössbauer parameters", "of": {"nucleus": "119Sn"}, "method": {"name": "r²SCAN+rVV10", "program": "dft", "known_error": "In our tests its isomer shifts missed 27 measured ones by 0.12 mm/s on average, and its splittings were typically a quarter off, and too large for tin(II)."}, "notes": ["The parameters are for atoms at rest. Velocities are for the γ ray of 23.87 keV. The splitting has the sign of eQVzz, for the excited level's tabulated quadrupole moment Q of −132 mb (Stone, IAEA, INDC(NDS)-0833, 2021).", "The isomer shift is against CaSnO₃ or SnO₂, from the density at the nucleus by a straight line that is fitted to the measured shifts of 27 sites. How well it ranks similar crystals hasn't been tested.", "Spin–orbit coupling is left out, which can move the gradients at and beside Sn and I. In our tests it moved some heavy elements' by next to nothing, and Bi's in Bi₂Se₃ by over half.", "The remaining notes are on the crystal's structure and ground state.", "With spin–orbit coupling a gap in r²SCAN+rVV10 is usually too narrow, so it needn't be nearer the real one than the gap without."], "caution": "The crystal's structure or ground state is in some doubt; see the notes after the results.", "values": {"sites": {"Sn": {"isomer_shift_mm_per_s": 1.42, "quadrupole_splitting_mm_per_s": -0.25, "Vzz_1e21_V_per_m2": 2.78, "asymmetry": 0.72, "Vzz_axis": "at 14° to its shortest bond (to Cl)"}}}, "structure": {"cell": {"a": 7.365, "b": 6.957, "c": 8.493, "beta": 90.2}, "sites": [["Sn", "2a", 0.1655, 0, 0.2509], ["I", "2a", 0.1762, 0.3765, 0.7502], ["I", "2a", 0.3392, 0.8728, 0.507], ["I", "2a", 0.3391, 0.8706, -0.0035], ["Cl", "2a", 0.1806, 0.3357, 0.2498]], "relaxed_in": "r²SCAN+rVV10", "starting_structure": "a calculated one from the Open Quantum Materials Database"}, "ground_state": {"method": "r²SCAN+rVV10", "program": "dft", "energy_above_hull_meV_per_atom": 24, "magnetic_order": "none"}, "notes_on_the_results": {"notes": ["By Löwdin's projections, Sn's valence shell holds 1.24 s and 1.98 p electrons, of which the p orbital along the axis of Vzz holds 0.61 electrons, and the two across it 0.69 each on average. These counts move charge from anions to cations, so they compare only between sites with like neighbours, and to about 0.03 electron. In our tests an imbalance of under 0.2 electron followed the gradient poorly. In a few test crystals an s electron was worth about +3.6 mm/s of shift, and a p electron −0.4.", "The remaining notes are on the crystal's structure and ground state.", "The crystal's relaxation moved far from the starting structure.", "The crystal's structure is within 0.1 Å of space group Pmn2_1.", "In our tests on crystals of molecules, so narrow a gap in r²SCAN+rVV10 was typically 25 to 40% narrower than HSE06's, which may itself be too narrow."]}, "run_times": {"this_property": ["r²SCAN+rVV10 single point with electric field gradients (10 atoms, 90 k-points): 16 s on 16 vCPUs (Intel Xeon).", "r²SCAN+rVV10 single point (10 atoms, 90 k-points): 31 s on 16 vCPUs (Intel Xeon).", "Together these used 13 vCPU-minutes."]}}